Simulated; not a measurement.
{"formula": "Hf3IrGa3", "space_group": "Cmcm", "property": "optical response and colour of a metal", "method": {"name": "r²SCAN", "program": "dft", "known_error": "In our tests on 21 metals, its reflectance near 633 nm missed the measured one by 4 percentage points in the median, but by 19 to 28 in copper, TiN and AuAl₂, and in an earlier test by 38 in VN."}, "notes": ["The spectrum is that of independent particles, without local fields or spin–orbit coupling. The free electrons' damping isn't calculated, but taken as 0.1 eV. The transitions between bands are smeared by 0.1 eV, and their lifetimes, which would smooth peaks and dips, are left out.", "A reflectance is a flat surface's at normal incidence, and the colour is that of its mirror reflection in daylight. They and ε are means over polarisations. The film is free-standing and has that mean ε, and the sunlight is AM1.5G. The sphere is far smaller than the wavelength, and a value for a range is a mean over photon energy.", "The lowest plasmon is taken as the first energy at which ε₁ rises through zero with an ε₂ under 2, or under 5 if that zero is sharp. The strongest peak of energy loss can lie far higher. Over 8 eV ε₁ often grazes zero, so the plasmon can be many eV wide, and another zero could have counted. Its energy hasn't been tested against measurement."], "values": {"unscreened_plasma_energy_of_free_electrons_eV": 3.55, "least_unscreened_plasma_energy_over_polarisations_eV": 2.97, "polarisation_of_plasmon_and_onset": "along a", "lowest_plasmon_eV": 17.36, "interband_onset_eV": null, "reflectance_percent": {"450 nm": 45, "550 nm": 50, "633 nm": 55, "650 nm": 55}, "permittivity_at_633_nm": {"ε1": -2.2, "ε2": 19}, "interband_ε2": {"0.5 eV": 75, "0.75 eV": 44, "1 eV": 34, "1.25 eV": 29, "1.5 eV": 23, "2 eV": 18, "3 eV": 11, "5 eV": 9.3}, "plasmonic_quality_−ε1/ε2_at_633_nm": 0.11, "colour_CIELAB": {"L*": 77, "a*": 1, "b*": 6, "C*": 6}, "sunlight_absorbed_by_an_opaque_piece_percent": 43, "daylight_through_a_10_nm_film_percent": 28, "width_of_hyperbolic_range_eV": 0.0, "absorption_of_a_small_sphere_in_water_um2_per_um3": {"400 to 700 nm": 18, "700 to 1350 nm": 5.6}, "mean_interband_ε2_from_800_to_2500_nm": 37}, "structure": {"cell": {"a": 3.761, "b": 10.012, "c": 13.063}, "sites": [["Hf", "4c", 0, 0.0096, 0.25], ["Hf", "8f", 0, 0.3099, 0.0975], ["Ir", "4a", 0, 0, 0], ["Ga", "4c", 0, 0.7411, 0.25], ["Ga", "8f", 0, 0.4086, 0.6034]], "relaxed_in": "r²SCAN", "starting_structure": "a calculated one from the Alexandria database"}, "ground_state": {"method": "r²SCAN", "program": "dft", "energy_above_hull_meV_per_atom": 89, "magnetic_order": "none"}, "notes_on_the_results": {"notes": ["The free electrons' plasma energy is 3.55 eV (4.3 along a, 3.2 along b and 3.0 along c). The plasmon is given for light polarised along a, where the crystal conducts best. That polarisation's ε₁ first rises through zero at 3.14 eV, but with an ε₂ of 9.3 that is too damped to count as a plasmon. The lowest zero that is sharp, or has little loss, is the plasmon at 17.36 eV.", "For light polarised along a, the ε₂ of the transitions between bands is already over 1 at 0.3 eV, the lowest energy that is looked at, so no onset is given. A clear window, in which it stays under 1 just above the plasmon, is looked for only where the plasmon lies under 5 eV.", "At 633 nm, by axis, ε is −6.0 + 24i along a, −3.0 + 15i along b and 2.5 + 18i along c. Depending on the polarisation, it reflects 61% along a, 54% along b and 50% along c, a contrast of 12 points by the unrounded values.", "The absorption of a small sphere of it in water has no strong, clear peak between 0.5 and 5 eV, but rises to 43 μm² per μm³ by 5 eV. The sphere's plasmon needs ε₁ near −3.5 and a small ε₂.", "From 1.71 eV to 3.14 eV, ε₁ is negative for one polarisation and positive for another, and that is the widest of several such stretches. But to count as hyperbolic it has to be larger in size than ε₂ in both, and no such range is 0.05 eV wide. Within that stretch it comes nearest at 2.44 eV, where ε is −4.7 + 14i along a, 2.6 + 12i along b and 0.58 + 16i along c."]}, "run_times": {"this_property": ["r²SCAN single point with independent-particle optics (14 atoms, 288 k-points, 144-point k-mesh for the optics, 250 bands, k·p interpolation between the k-points): 4.6 min on 4 vCPUs (Intel Xeon)."]}}